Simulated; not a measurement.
{"formula": "LuAuIn", "space_group": "P-62m", "property": "electric field gradients and quadrupole couplings", "method": {"name": "r²SCAN", "program": "dft", "known_error": "These runs use's own PAW data, which differ from the ground state's."}, "notes": ["The gradients are for atoms at rest. Vzz is the tensor's principal value of largest size. A coupling is the size of eQVzz/h, for the isotope's tabulated quadrupole moment Q (Stone, IAEA, INDC(NDS)-0833, 2021). A site's number counts its element's sites in the structure's order.", "Spin–orbit coupling is left out, which can move the gradients at and beside Lu, Au and In. In our tests it moved some heavy elements' by next to nothing, and Bi's in Bi₂Se₃ by over half."], "caution": "Some of these results are doubtful; see the notes after them.", "structure": {"cell": {"a": 7.67, "c": 3.847}, "sites": [["Lu", "3f", 0.4015, 0, 0], ["Au", "1a", 0, 0, 0], ["Au", "2d", "1/3", "2/3", 0.5], ["In", "3g", 0.735, 0, 0.5]], "relaxed_in": "r²SCAN", "starting_structure": "a calculated one from the Materials Project"}, "values": {"sites": {"Lu": {"Vzz_1e21_V_per_m2": -8.14, "asymmetry": 0.83, "isotope": "175Lu", "quadrupole_coupling_size_MHz": 687, "highest_NQR_line_MHz": 136}, "Au1": {"Vzz_1e21_V_per_m2": 16.8, "asymmetry": 0.0, "Vzz_axis": "along c", "isotope": "197Au", "quadrupole_coupling_size_MHz": 222, "highest_NQR_line_MHz": 111}, "Au2": {"Vzz_1e21_V_per_m2": 18.2, "asymmetry": 0.0, "Vzz_axis": "along c", "isotope": "197Au", "quadrupole_coupling_size_MHz": 240, "highest_NQR_line_MHz": 120}, "In": {"Vzz_1e21_V_per_m2": -6.49, "asymmetry": 0.63, "isotope": "115In", "quadrupole_coupling_size_MHz": 121, "highest_NQR_line_MHz": 19.5}}}, "ground_state": {"method": "r²SCAN", "program": "dft", "energy_above_hull_meV_per_atom": 0, "magnetic_order": "none"}, "notes_on_the_results": {"notes": ["At Au1, a coarser mesh of k-points changes the gradient by 8%.", "By Löwdin's projections in the DFT code, Au1's d orbitals hold 9.54 electrons, and dxy + dx²−y² − (dxz + dyz)/2 − dz² is −0.01, with z along the axis of Vzz; Au2's d orbitals hold 9.53 electrons, and dxy + dx²−y² − (dxz + dyz)/2 − dz² is −0.02, with z along the axis of Vzz. These counts move charge from anions to cations, so they compare only between sites with like neighbours, and to about 0.03 electron. A positive imbalance makes Vzz more positive, but uneven p orbitals, which aren't counted, often outweigh it.", "The gradient at Au1 and Au2 is less sure than the known error says. Those of linear gold(I) were 11 to 38% too small, and those of square-planar gold(III) up to 1.9 mm/s off, most of all where the measured one is near zero.", "At Lu and In, a coarser mesh of k-points may change the gradient by up to a quarter, or by 0.04 × 10²¹ V/m² where it is small.", "Where the asymmetry is near 1, Vzz's sign and axis say little."]}, "run_times": {"this_property": ["r²SCAN single point with electric field gradients (9 atoms, 2,541 k-points): 3.5 min on 4 vCPUs (Intel Xeon).", "r²SCAN single point with electric field gradients on a coarser k-mesh as a check (9 atoms, 1,377 k-points): 59 s on 4 vCPUs (Intel Xeon).", "r²SCAN single point (9 atoms, 637 k-points): 63 s on 4 vCPUs (AMD EPYC).", "Together these used 22 vCPU-minutes."]}}